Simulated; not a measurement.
{"formula": "NaReH2Cl8", "space_group": "P-1", "property": "effective masses", "method": {"name": "r²SCAN+rVV10 without spin–orbit coupling or phonons, as the bare bands' conductivity masses, averaged over each edge's carriers at 300 K", "program": "The DFT code and BoltzTraP2 26.3.1"}, "notes": ["A carrier's mass is the harmonic mean over directions.", "The distance to the next band is the least at one k-point, among the states within 0.1 eV of the edge.", "Spin–orbit coupling on its heavy atoms can change the masses markedly.", "The moments are held in their order, which a real crystal may have lost at 300 K. Another order, even of nearly the same energy, can halve or double a heavy mass.", "Values are capped at 50 mₑ. A heavier mass is only rough, and the interpolation's noise can make it far too light.", "The remaining notes are on the crystal's structure and ground state.", "The crystal's structure is within 0.1 Å of space group C2/m.", "Without a U, the gap in r²SCAN+rVV10 of a compound with moments on an open d shell can be several times too narrow.", "The magnetic orders were compared without spin–orbit coupling, which is strong on Re, and can change which is lowest.", "r²SCAN+rVV10 can choose the wrong magnetic order, or give one to a crystal that really has none."], "caution": "Some of these results are doubtful; see the notes after them.", "values": {"electron_mass_mₑ": 4.1, "electron_masses_by_direction_mₑ": {"at 20° from b": 2.5, "at 20° from the normal to the bc plane": 3.1, "normal to the ab plane": "over 50"}, "electron_density_of_states_mass_mₑ": 7.4, "effective_density_of_conduction_states_at_300_K_per_cm3": 5e+20, "distance_to_the_next_conduction_band_of_its_spin_eV": 0.7, "hole_mass_mₑ": 2.7, "hole_masses_by_direction_mₑ": {"at 3° from [110]": 1.1, "at 3° from [1−10]": 4.6, "normal to the ab plane": "over 50"}, "hole_density_of_states_mass_mₑ": 6.3, "effective_density_of_valence_states_at_300_K_per_cm3": 3.9e+20, "distance_to_the_next_valence_band_of_its_spin_eV": 0.1}, "structure": {"cell": {"a": 6.053, "b": 6.068, "c": 7.676, "alpha": 88.72, "beta": 87.92, "gamma": 73.86}, "sites": [["Na", "1a", 0, 0, 0], ["Re", "1b", 0, 0, 0.5], ["H", "2i", 0.2815, 0.2878, 0.1867], ["Cl", "2i", 0.2328, 0.7753, 0.2872], ["Cl", "2i", 0.2368, 0.2373, 0.4946], ["Cl", "2i", 0.2255, 0.769, 0.7125], ["Cl", "2i", 0.2898, 0.2903, 0.0174]], "relaxed_in": "r²SCAN+rVV10", "starting_structure": "a calculated one from the Alexandria database"}, "ground_state": {"method": "r²SCAN+rVV10", "program": "dft", "energy_above_hull_meV_per_atom": 10, "magnetic_order": "antiferromagnetic", "kind_of_order_is_decided_in_this_method": false}, "notes_on_the_results": {"notes": ["Electrons: 2.47 mₑ at 20° from b, 3.11 at 20° from the normal to the bc plane and 14000 normal to the ab plane, with a harmonic mean of 4.13. Their density-of-states mass, with all bands and valleys, is 7.40 mₑ. At the edge's own wavevector, the next band of its spin lies 0.86 eV higher. Among the states within 0.1 eV of the edge, that vertical distance falls to about 0.70 eV.", "Holes: 1.11 mₑ at 3° from [110], 4.60 at 3° from [1−10] and 4100 normal to the ab plane, with a harmonic mean of 2.69. Their density-of-states mass, with all bands and valleys, is 6.26 mₑ. At the edge's own wavevector, the next band of its spin lies 0.35 eV lower. Among the states within 0.1 eV of the edge, that vertical distance falls to about 0.10 eV.", "The gap of these bands, 0.16 eV, is well under HSE06's, 0.92, so their edges may be other states than the real ones, or have other shapes.", "The magnetic cell is twice as large as the crystal's primitive cell. That folds the bands, so the next band can be the same one, brought from another wavevector.", "The remaining notes are on the crystal's structure and ground state.", "The crystal's relaxation moved far from the starting structure.", "The magnetic order is undecided, since the lowest states are too close to rank with confidence."], "on_the_method": {"known_error": "We have no test on magnets or on bands as narrow as its electrons', whose masses depend strongly on the functional, and whose real carriers often hop as small polarons."}}, "run_times": {"this_property": ["r²SCAN+rVV10 single point with band energies, 6 runs (24 atoms, 72 k-points, spin-polarised): from 17 s (bands at 2 k-points) to 1.7 min (bands at 320 k-points) on 16 vCPUs (AMD EPYC), summing to 6.0 min.", "BoltzTraP2, band interpolation and Boltzmann transport (24 atoms, 6 bands, 573 irreducible k-points): 7 s on 4 vCPUs (AMD EPYC).", "Together these used 96 vCPU-minutes."]}}